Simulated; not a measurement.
{"formula": "BiMgF6", "space_group": "P-31c", "property": "effective masses", "method": {"name": "r²SCAN without spin–orbit coupling or phonons, as the bare bands' conductivity masses, averaged over each edge's carriers at 300 K", "program": "The DFT code and BoltzTraP2 26.3.1", "known_error": "We have no test on magnets or on bands as narrow as its holes', whose masses depend strongly on the functional, and whose real carriers often hop as small polarons."}, "notes": ["A carrier's mass is the harmonic mean over directions.", "The distance to the next band is the least at one k-point, among the states within 0.1 eV of the edge.", "The moments are held in their order, which a real crystal may have lost at 300 K. Another order, even of nearly the same energy, can halve or double a heavy mass.", "The remaining notes are on the crystal's structure and ground state.", "r²SCAN can choose the wrong magnetic order, or give one to a crystal that really has none."], "caution": "Some of these results are doubtful; see the notes after them.", "structure": {"cell": {"a": 5.136, "c": 9.771}, "sites": [["Bi", "2b", 0, 0, 0], ["Mg", "2c", "1/3", "2/3", 0.25], ["F", "12i", 0.0281, 0.3496, 0.1291]], "relaxed_in": "r²SCAN", "starting_structure": "a calculated one from the Alexandria database"}, "values": {"electron_mass_mₑ": 2.0, "electron_masses_by_direction_mₑ": {"in the ab plane": 2.7, "along c": 1.3}, "electron_density_of_states_mass_mₑ": 1.7, "effective_density_of_conduction_states_at_300_K_per_cm3": 5.6e+19, "conduction_bottom_at": "A", "distance_to_the_next_conduction_band_of_its_spin_eV": "over 5", "hole_mass_mₑ": 12, "hole_masses_by_direction_mₑ": {"in the ab plane": 10, "along c": 17}, "hole_density_of_states_mass_mₑ": 20, "effective_density_of_valence_states_at_300_K_per_cm3": 2.2e+21, "valence_top_at": "M", "distance_to_the_next_valence_band_of_its_spin_eV": 2.09}, "ground_state": {"method": "r²SCAN", "program": "dft", "energy_above_hull_meV_per_atom": 74, "magnetic_order": "antiferromagnetic"}, "notes_on_the_results": {"notes": ["Electrons, whose edge lies at A: 2.67 mₑ in the ab plane and 1.29 along c, with a harmonic mean of 1.97. Their density-of-states mass, with all bands and valleys, is 1.71 mₑ. At the edge's own wavevector, the next band of its spin lies 6.28 eV higher. Among the states within 0.1 eV of the edge, that vertical distance falls to about 6.00 eV.", "The gap of these bands, 0.41 eV, is well under HSE06's, 1.31, so their edges may be other states than the real ones, or have other shapes.", "The remaining notes are on the crystal's structure and ground state.", "In r²SCAN, a gap as narrow as this crystal's is often half the real one, or less.", "By the formula's charges, its Bi has a partly filled s shell, so in the real crystal those ions may split into two valences, and have no moments. In our tests the lowest forms of BaBiO₃, SrBiO₃ and BiO₂ had two Bi sites and no moments."]}, "run_times": {"this_property": ["r²SCAN single point with band energies, 6 runs (16 atoms, 256 k-points, spin-polarised): from 10 s (bands at 18 k-points) to 26 s (bands at 320 k-points) on 16 vCPUs (AMD EPYC), summing to 1.9 min.", "BoltzTraP2, band interpolation and Boltzmann transport (16 atoms, 4 bands, 236 irreducible k-points): 6 s on 4 vCPUs (AMD EPYC).", "Together these used 30 vCPU-minutes."]}}